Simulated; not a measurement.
{"formula": "Tl2CdNpS4", "space_group": "P2/m", "property": "effective masses", "method": {"name": "r²SCAN+rVV10 without spin–orbit coupling or phonons, as the bare bands' conductivity masses, averaged over each edge's carriers at 300 K", "program": "The DFT code and BoltzTraP2 26.3.1", "known_error": "We have no test on magnets or on bands as narrow as its electrons', whose masses depend strongly on the functional, and whose real carriers often hop as small polarons."}, "notes": ["A carrier's mass is the harmonic mean over directions.", "The distance to the next band is the least at one k-point, among the states within 0.1 eV of the edge.", "The moments are held in their order, which a real crystal may have lost at 300 K. Another order, even of nearly the same energy, can halve or double a heavy mass.", "Values are capped at 50 mₑ. A heavier mass is only rough, and the interpolation's noise can make it far too light.", "In reality an actinide's 5f bands are much changed by spin–orbit coupling and by correlation, which are left out, so the figures for any edge that is made of them are only a rough guide.", "The remaining notes are on the crystal's structure and ground state.", "A partly filled 5f shell has several states in r²SCAN, and a calculation can end in one that is up to 0.1 eV per atom above the lowest, with another gap and another ranking of the magnetic orders.", "The ground state's moments on neptunium are the spins alone, without the orbital moments that spin–orbit coupling brings. The real moments on neptunium, and their order, may be quite different, or they may vanish.", "r²SCAN puts the filled 5f levels of neptunium too high and the empty ones too low, so the real gap may be much wider than r²SCAN's.", "r²SCAN+rVV10 can choose the wrong magnetic order, or give one to a crystal that really has none."], "caution": "Some of these results are doubtful; see the notes after them.", "structure": {"cell": {"a": 6.705, "b": 4.008, "c": 7.854, "beta": 107.77}, "sites": [["Tl", "1a", 0, 0, 0], ["Tl", "1e", 0.5, 0.5, 0], ["Cd", "1f", 0, 0.5, 0.5], ["Np", "1g", 0.5, 0, 0.5], ["S", "2m", 0.2376, 0, 0.6971], ["S", "2n", 0.2739, 0.5, 0.2951]], "relaxed_in": "r²SCAN+rVV10", "starting_structure": "a calculated one from the Alexandria database"}, "values": {"electron_mass_mₑ": 6.8, "electron_masses_by_direction_mₑ": {"along b": 3.2, "along a": 8.2, "normal to the ab plane": "over 50"}, "electron_density_of_states_mass_mₑ": 9.1, "effective_density_of_conduction_states_at_300_K_per_cm3": 6.8e+20, "distance_to_the_next_conduction_band_of_its_spin_eV": 0.0, "hole_mass_mₑ": 0.82, "hole_masses_by_direction_mₑ": {"at 7° from the normal to the ab plane": 0.5, "along b": 1.1, "at 7° from a": 1.3}, "hole_density_of_states_mass_mₑ": 1.3, "effective_density_of_valence_states_at_300_K_per_cm3": 3.5e+19, "distance_to_the_next_valence_band_of_its_spin_eV": 0.17}, "ground_state": {"method": "r²SCAN+rVV10", "program": "dft", "energy_above_hull_meV_per_atom": 24, "magnetic_order": "antiferromagnetic"}, "notes_on_the_results": {"notes": ["Electrons: 3.20 mₑ along b, 8.15 along a and 120 normal to the ab plane, with a harmonic mean of 6.76. Their density-of-states mass, with all bands and valleys, is 9.06 mₑ. At the edge's own wavevector, the next band of its spin lies 0.28 eV higher. Among the states within 0.1 eV of the edge, that vertical distance falls to zero.", "The gap of these bands, 0.93 eV, is well under HSE06's, 1.72, so their edges may be other states than the real ones, or have other shapes.", "The magnetic cell is twice as large as the crystal's primitive cell. That folds the bands, so the next band can be the same one, brought from another wavevector."]}, "run_times": {"this_property": ["r²SCAN+rVV10 single point with band energies, 7 runs (16 atoms, 100 k-points, spin-polarised): from 2.3 min (bands at 1 k-point) to 5.5 min (bands at 259 k-points) on 16 vCPUs, summing to 28 min.", "BoltzTraP2, band interpolation and Boltzmann transport (16 atoms, 10 bands, 663 irreducible k-points): 24 s on 4 vCPUs (AMD EPYC).", "Together these used 7.6 vCPU-hours."]}}